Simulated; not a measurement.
{"formula": "Ca2PdGa5", "space_group": "Cmcm", "property": "Bader charges", "method": {"name": "r²SCAN, with Bader's analysis of the density", "program": "our DFT code", "known_error": "In our tests on over 100 crystals, our DFT code's and VASP's mean charges of an element differed by 0.01 e in the median, and by about 0.3 e at most, in perchlorates, where our DFT code's match a calculation with all the electrons."}, "notes": ["Sites are numbered by element in the order of the structure's list, and are given only where an element's atoms differ by 0.05 e or more.", "A Bader charge is not an oxidation state: in a salt it's usually smaller, and in an alloy it also counts how the atoms share the space.", "Our own script averages the atoms' charges, and gives any maximum of the density on a bond between two like atoms of a non-metal or metalloid to those atoms.", "Electrons between the atoms, as in an electride, count as an atom's unless the density has a maximum there."], "structure": {"cell": {"a": 4.216, "b": 16.659, "c": 9.132}, "sites": [["Ca", "4a", 0, 0, 0], ["Ca", "4c", 0, 0.1962, 0.25], ["Pd", "4c", 0, 0.5561, 0.25], ["Ga", "4c", 0, 0.4078, 0.25], ["Ga", "8f", 0, 0.1902, 0.6082], ["Ga", "8f", 0, 0.3556, 0.5265]], "relaxed_in": "r²SCAN", "starting_structure": "a calculated one from the Alexandria database"}, "values": {"mean_charges_e": {"Ca": 1.39, "Pd": -1.12, "Ga": -0.33}, "charges_of_unlike_sites_e": {"Ca1": 1.42, "Ca2": 1.36, "Ga1": -0.12, "Ga2": -0.4, "Ga3": -0.37}, "mean_basin_volumes_Å3": {"Ca": 14.1, "Pd": 28.4, "Ga": 20.8}}, "ground_state": {"method": "r²SCAN", "program": "our DFT code", "energy_above_hull_meV_per_atom": 75, "magnetic_order": "none"}, "run_times": {"this_property": ["Our DFT code, r²SCAN single point with Bader charges (16 atoms, 270 k-points): 19 s on 16 vCPUs (AMD EPYC)."]}}